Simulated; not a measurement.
{"property": "how strain changes a hop's barrier", "host": "silicon", "formula": "Si", "defect": "an interstitial Li", "symbol": "Li_i", "method": "Plane-wave PAW DFT, in a supercell of 256 sites with one k-point away from Γ, Gaussian smearing of 0.01 eV and no symmetry, at 0 K and without vibrations, dispersion or spin–orbit coupling. The starts are the lowest form and the highest saddle of the lowest path for long-range travel that a search with elastic bands had found in r²SCAN, without strain and with an older build. r²SCAN relaxed the atoms to 0.005 eV/Å without strain, and to 0.01 at each strain of the series. The saddle, to twice those forces, came from a minimum-mode search that tested its curvature and order once but not its ends, and was mostly followed by relaxations across that mode and our own Newton steps along it. HSE06 and PBEsol each moved the atoms again, without strain. Each method has its own lattice and elastic constants, and its cutoff's middle is 450 eV in r²SCAN, 390 eV in HSE06 and 390 eV in PBEsol. Each relaxed cell was searched for lower electronic states. A strained one starts from the unstrained structure and magnetic order, so another form may come lower under strain. Dipoles come from the stress less the perfect supercell's, averaged over the defect's own symmetry. Charged formation energies have Kumagai and Oba's correction, with r²SCAN's static permittivity and its slope in the strain. Their dipoles take the band edge's own slope, in place of the program's estimated offset. A barrier is a plain difference of energies.", "known_error": "This kind missed its check against measurements. The main methods missed five measured migration volumes, all small, by 93% of their mean size on average. Only one was in a host with a gap, germanium, where r²SCAN has the right sign but over twice the size. No saddle's anisotropy was checked. A migration volume can depend on the supercell's size, mostly in oxides and Ge. In r²SCAN a larger supercell changed 13 of 77 migration volumes by over 10% and 0.5 Å³, with a median of 19% among those. Ten of them were among the 32 in oxides, and two among the five in Ge.", "definitions": "Strain and stress are positive in tension. The conventional cell's a lies along x and its b in the plane of x and y, and tensors are listed as xx, yy, zz, yz, xz and xy. The elastic dipole is minus the formation energy's slope in the strain, with the atoms' chemical potentials fixed. The relaxation volume is that energy's slope in the pressure, where 1 Å³ is 6.24 meV/GPa. It's the crystal's change of volume at a fixed number of sites. An atom's listed neighbours are only its nearest, and may leave out bonds that are over about a tenth longer. A charged defect's values depend on where its electrons go, and have the Fermi level tied to the valence band's top unless they name the conduction band. Where a strain splits either edge, dipoles and slopes take its mean. The barrier is the saddle's energy over the lowest form's, which needn't lie beside it, and leaves out the defect's formation. The migration dipole is the saddle's less the mean over the lowest form's orientations, and a positive migration volume means that pressure raises the barrier. Under biaxial strain the crystal is a film on the named plane with a free face, and under uniaxial stress a bar along the named direction with free sides, both by linear elasticity. Slopes are for the printed orientation under each equivalent plane or direction. The series takes at each sign the one that lowers the energy most, as if the defect could turn, and does so for the form and the saddle separately, so it gives the easiest copy of this hop, which needn't be enough for long-range travel. The barrier's slopes hold only while a strain splits the lowest form's orientations by less than kT.", "notes": ["This charge needn't be the stable one at a given Fermi level."], "host_crystal": {"space_group": "Fd-3m", "a_b_c_Å": {"r²SCAN": [5.444, 5.444, 5.444], "HSE06": [5.439, 5.439, 5.439], "PBEsol": [5.432, 5.432, 5.432]}, "volume_per_atom_Å3": {"r²SCAN": 20.17, "HSE06": 20.11, "PBEsol": 20.04}, "bulk_modulus_GPa": {"r²SCAN": 97, "HSE06": 98, "PBEsol": 94}, "elastic_constants_in_r²SCAN_GPa": {"C11": 168, "C12": 61, "C44": 81}, "band_gap_eV": {"r²SCAN": 0.77, "HSE06": 1.14, "PBEsol": 0.47}, "gap_under_pressure_meV_per_GPa": {"r²SCAN": -17.7, "HSE06": -17.8, "PBEsol": -18.8}}, "lowest_form": {"charge": 1, "net_spin_μB": 0, "structure_in_r²SCAN": {"point_group_within_0.04_Å": "-43m", "in_words": "One Li lies between the sites, with 4 Si at 2.44 Å and 6 Si at 2.74 Å.", "nearest_atoms_Å": ["Li 0.00 0.00 0.00", "Si 1.41 1.41 1.41", "Si 1.41 -1.41 -1.41", "Si -1.41 1.41 -1.41", "Si -1.41 -1.41 1.41", "Si 0.00 0.00 -2.74", "Si 0.00 -2.74 0.00", "Si 2.74 0.00 0.00", "Si -2.74 0.00 0.00", "Si 0.00 2.74 0.00", "Si 0.00 0.00 2.74"]}, "Bader_charges_and_volumes_in_r²SCAN": "Li +0.85 e and 3.0 Å³", "elastic_dipole_eV": {"r²SCAN": [3.9, 3.9, 3.9, 0.0, 0.0, 0.0], "HSE06": [3.8, 3.8, 3.8, 0.0, 0.0, 0.0], "PBEsol": [3.7, 3.7, 3.7, 0.0, 0.0, 0.0]}, "relaxation_volume_Å3": {"r²SCAN": 6.4, "HSE06": 6.2, "PBEsol": 6.3}, "relaxation_volume_with_the_Fermi_level_at_the_conduction_band_Å3": {"r²SCAN": 3.6, "HSE06": 3.3, "PBEsol": 3.3}}, "saddle": {"charge": 1, "net_spin_μB": 0, "structure_in_r²SCAN": {"point_group_within_0.04_Å": "-3m", "in_words": "One Li lies between the sites, with 6 Si at 2.36 Å.", "nearest_atoms_Å": ["Li 0.00 0.00 0.00", "Si -2.13 -0.72 -0.72", "Si 0.72 2.13 -0.72", "Si -0.72 0.72 -2.13", "Si 0.72 -0.72 2.13", "Si -0.72 -2.13 0.72", "Si 2.13 0.72 0.72"]}, "Bader_charges_and_volumes_in_r²SCAN": "Li +0.84 e and 3.0 Å³", "elastic_dipole_eV": {"r²SCAN": [5.6, 5.6, 5.6, -1.2, 1.2, 1.2], "HSE06": [5.4, 5.4, 5.4, -1.2, 1.2, 1.2], "PBEsol": [5.3, 5.3, 5.3, -1.1, 1.1, 1.1]}, "relaxation_volume_Å3": {"r²SCAN": 9.2, "HSE06": 8.9, "PBEsol": 9.0}, "relaxation_volume_with_the_Fermi_level_at_the_conduction_band_Å3": {"r²SCAN": 6.4, "HSE06": 6.0, "PBEsol": 6.0}}, "hop": {"largest_moves_between_its_ends": "Li by (-1.4, 1.4, 1.4) Å", "barrier_eV": {"r²SCAN": 0.65, "HSE06": 0.64, "PBEsol": 0.63}, "migration_dipole_eV": {"r²SCAN": [1.7, 1.7, 1.7, -1.2, 1.2, 1.2], "HSE06": [1.6, 1.6, 1.6, -1.2, 1.2, 1.2], "PBEsol": [1.6, 1.6, 1.6, -1.1, 1.1, 1.1]}, "migration_volume_Å3": {"r²SCAN": 2.7, "HSE06": 2.7, "PBEsol": 2.7}, "slopes_of_the_barrier": {"meV_per_%_of_biaxial_strain": {"(0 0 1), (0 1 0), (1 0 0)": {"r²SCAN": -21, "HSE06": -21, "PBEsol": -19}}, "meV_per_%_of_strain_under_uniaxial_stress": {"[1 1 0], [1 0 1], [0 1 -1]": {"r²SCAN": -22, "HSE06": -22, "PBEsol": -21}, "[1 -1 0], [1 0 -1], [0 1 1]": {"r²SCAN": 3, "HSE06": 3, "PBEsol": 3}}}, "classical_rates_with_an_assumed_prefactor_of_1e13_per_s": {"at_400_°C": {"log10_of_hops_per_s": {"r²SCAN": 8.1, "HSE06": 8.2, "PBEsol": 8.3}, "factor_at_1_GPa_of_pressure": {"r²SCAN": 0.74, "HSE06": 0.75, "PBEsol": 0.75}, "range_of_the_methods_in_decades": 0.2}, "at_1000_°C": {"log10_of_hops_per_s": {"r²SCAN": 10.4, "HSE06": 10.5, "PBEsol": 10.5}, "factor_at_1_GPa_of_pressure": {"r²SCAN": 0.86, "HSE06": 0.86, "PBEsol": 0.86}, "range_of_the_methods_in_decades": 0.1}}}, "agreement_of_the_methods": "Each of the defect's volumes and slopes has 3 methods. Of the 7 that aren't close to zero, they agree on every sign, and their range is a median 6% of the largest size.", "series_in_r²SCAN": {"hydrostatic_pressure": {"volume_change_%": [-1.5, 0.0, 1.5], "pressure_GPa": [1.5, 0.0, -1.4], "lowest_form": {"mean_distance_from_Li_to_its_4_nearest_Si_Å": [2.429, 2.44, 2.451]}, "saddle": {"mean_distance_from_Li_to_its_6_nearest_Si_Å": [2.35, 2.361, 2.373]}, "barrier_eV": [0.677, 0.652, 0.628]}, "biaxial_strain_on_(0 0 1)_unless_another_is_named": {"strain_%": [-2.0, -1.0, 0.0, 1.0, 2.0], "stress_GPa": [-3.91, -1.9, 0.0, 1.78, 3.46], "volume_change_per_unit_strain": 1.27, "lowest_form": {"mean_distance_from_Li_to_its_4_nearest_Si_Å": [2.422, 2.431, 2.44, 2.45, 2.459]}, "saddle": {"mean_distance_from_Li_to_its_6_nearest_Si_Å": [2.342, 2.351, 2.361, 2.371, 2.381]}, "barrier_eV": [0.692, 0.673, 0.652, 0.631, 0.609]}, "uniaxial_stress_along_[1 1 0]_unless_another_is_named": {"strain_%": [-1.0, 0.0, 1.0], "stress_GPa": [-1.76, 0.0, 1.69], "volume_change_per_unit_strain": 0.59, "lowest_form": {"mean_distance_from_Li_to_its_4_nearest_Si_Å": [2.436, 2.44, 2.445]}, "saddle": {"direction": ["[1 -1 0]", null, "[1 1 0]"], "mean_distance_from_Li_to_its_6_nearest_Si_Å": [2.359, 2.361, 2.369]}, "barrier_eV": [0.649, 0.652, 0.63]}}, "run_times": ["r²SCAN relaxation and search for lower states of the perfect supercell, in the DFT code (256 atoms): 158 s on 16 vCPUs (AMD EPYC).", "r²SCAN relaxation and search for lower states, in the DFT code (257 atoms): 148 s on 16 vCPUs (AMD EPYC).", "r²SCAN relaxations and searches for lower states under strain of the perfect supercell, in the DFT code, 4 runs (256 atoms): 170 to 331 s each on 16 vCPUs (AMD EPYC).", "r²SCAN relaxations and searches for lower states under strain, in the DFT code (257 atoms): 794 s on 16 vCPUs (AMD EPYC).", "r²SCAN saddle search and search for lower states, in the DFT code (257 atoms): 404 s on 16 vCPUs (AMD EPYC).", "r²SCAN saddle searches and searches for lower states under strain, in the DFT code (257 atoms): 712 s on 16 vCPUs (AMD EPYC).", "HSE06 relaxation and search for lower states of the perfect supercell, in the DFT code (256 atoms): 30 s on one H200.", "HSE06 relaxation and search for lower states, in the DFT code (257 atoms): 39 s on one H200.", "HSE06 saddle search and search for lower states, in the DFT code (257 atoms): 39 s on one H200.", "PBEsol relaxation and search for lower states of the perfect supercell, in the DFT code (256 atoms): 60 s on 16 vCPUs (AMD EPYC).", "PBEsol relaxation and search for lower states, in the DFT code (257 atoms): 66 s on 16 vCPUs (AMD EPYC).", "PBEsol saddle search and search for lower states, in the DFT code (257 atoms): 56 s on 16 vCPUs (AMD EPYC)."]}